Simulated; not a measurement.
{"formula": "TiVWMo3", "space_group": "P2_1/m", "property": "plasma frequency and Fermi velocity", "method": {"name": "r²SCAN", "program": "The DFT code and BoltzTraP2 26.3.1", "known_error": "In our tests on 28 metals, its plasma frequencies missed the measured ones by 13% in the median and were mostly too high, most of all in the magnets Fe and FeSn, at 1.7 and 2.6 times the measured."}, "notes": ["BoltzTraP2 interpolated the bands from 2190 irreducible k-points. The sums over the Fermi surface are at 300 K, without spin–orbit coupling. The plasma frequency is Drude's, unscreened. All electrons are taken to have one mean free path λ, which isn't calculated. Correlations that make electrons heavier are left out."], "values": {"plasma_frequency_eV": 5.35, "rms_fermi_velocity_1e5_m_per_s": 4.96, "resistivity_times_mean_free_path_1e-16_ohm_m2": 9.3, "lowest_plasma_frequency_eV": 4.53, "highest_plasma_frequency_eV": 6.05, "resistivity_times_mean_free_path_along_best_axis_1e-16_ohm_m2": 7.4, "resistivity_times_mean_free_path_along_worst_axis_1e-16_ohm_m2": 12.7}, "structure": {"cell": {"a": 6.961, "b": 3.127, "c": 8.878, "beta": 108.6}, "sites": [["Ti", "2e", 0.1661, 0.25, 0.2883], ["V", "2e", 0.4984, 0.25, 0.1258], ["W", "2e", 0.4946, 0.25, 0.6231], ["Mo", "2e", 0.1772, 0.25, 0.7973], ["Mo", "2e", 0.8293, 0.25, 0.962], ["Mo", "2e", 0.8344, 0.25, 0.4546]], "relaxed_in": "r²SCAN", "starting_structure": "a calculated one from the Alexandria database"}, "ground_state": {"method": "r²SCAN", "program": "dft", "energy_above_hull_meV_per_atom": 32, "magnetic_order": "none"}, "notes_on_the_results": {"notes": ["The plasma frequency is 6.05 eV along b, 5.36 along a and 4.53 normal to the ab plane, with a root mean square of 5.35. On their own k-mesh, these sums have 0.68 states per eV and atom at the Fermi level.", "The resistivity times λ is 7.40 × 10⁻¹⁶ Ω m² along b, 9.23 at 5° from a and 12.7 at 5° from the normal to the ab plane, with a harmonic mean of 9.30."]}, "run_times": {"this_property": ["r²SCAN single point with band energies, 8 runs (12 atoms, 264 k-points): from 14 s (bands at 113 k-points) to 39 s (bands at 1,095 k-points) on 16 vCPUs (AMD EPYC), summing to 3.3 min.", "BoltzTraP2, band interpolation and Boltzmann transport, 4 runs (12 atoms): from 6 s (15 bands, 113 irreducible k-points) to 26 s (14 bands, 2,190 irreducible k-points) on 4 vCPUs (AMD EPYC), summing to 53 s.", "Together these used 56 vCPU-minutes."]}}